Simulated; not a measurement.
{"formula": "RaBe(PO4)F", "space_group": "Cc", "property": "band gap", "method": {"name": "HSE06, without phonons or spin–orbit coupling, but for the values that name the coupling", "program": "dft"}, "notes": ["HSE06's band edges were sought on its k-mesh, at points where the ground state's bands lie at or near their edges, and where its own levels pointed to a narrower gap. So a place that symmetry doesn't fix is usually taken from those bands, and is only rough.", "The change that spin–orbit coupling makes to the gap is from HSE06 made self-consistent with it.", "Coordinates of k are in the reciprocal axes of the conventional cell.", "The remaining notes are on the crystal's structure and ground state.", "Nearly all the compounds of Ra from which the hull is built are copies of like elements' compounds, so a missing competing phase is likelier than usual."], "structure": {"cell": {"a": 7.007, "b": 7.02, "c": 9.157, "beta": 112.26}, "sites": [["Ra", "4a", 0, 0.1262, 0], ["Be", "4a", 0.0915, 0.3873, 0.6654], ["P", "4a", 0.4276, 0.1395, 0.835], ["O", "4a", 0.0828, 0.2074, 0.3406], ["O", "4a", 0.212, 0.1844, 0.7088], ["O", "4a", 0.4031, 0.1244, 0.9956], ["O", "4a", 0.4978, 0.0571, 0.2968], ["F", "4a", 0.2442, 0.4557, 0.1557]], "relaxed_in": "r²SCAN", "starting_structure": "a guess, made by putting other elements into another crystal's structure, with its cell estimated from like compounds, by learned potentials and a fit to DFT's volumes"}, "values": {"band_gap_eV": 7.62, "gap_type": "indirect", "valence_top_at": "near k = (0.41, 0.48, 0.07)", "conduction_bottom_at": "Γ", "least_direct_gap_eV": 7.88, "least_direct_gap_at": "Γ", "band_gap_with_spin_orbit_eV": 7.59, "least_direct_gap_with_spin_orbit_eV": 7.84}, "ground_state": {"method": "r²SCAN", "program": "dft", "energy_above_hull_meV_per_atom": 0, "band_gap_eV": 6.61, "band_gap_with_spin_orbit_eV": 6.58, "magnetic_order": "none"}, "notes_on_the_results": {"on_the_method": {"known_error": "In our tests on 19 crystals other than halides to which it gave over 6 eV, HSE06 missed the measured gap, mostly an edge of absorption, by 0.65 eV on average, and was usually too narrow."}}, "run_times": {"this_property": ["HSE06 single point with band energies, 2 runs (16 atoms, 30 k-points): 31 s (bands at 1 k-point) and 56 s (bands at 6 k-points) on 16 vCPUs (Intel Xeon).", "HSE06+SOC single point with band energies (16 atoms, 30 k-points, bands at 1 k-point): 9.3 min on 32 vCPUs (Intel Xeon).", "Together these used 5.4 vCPU-hours."]}}